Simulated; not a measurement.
{"formula": "Ba2Ca2SbAsO", "space_group": "I4mm", "property": "Pockels effect", "method": {"name": "r²SCAN perturbation theory for χ⁽²⁾, the Raman tensors and the Born charges, and r²SCAN+rVV10 finite displacements for the vibrations at Γ, in a clamped cell at 0 K and at low optical frequency", "program": "The DFT code, with our own scripts for combining those by Veithen, Gonze and Ghosez's formula", "known_error": "In our tests on three crystals whose gaps in r²SCAN are under 1.5 eV, CdSe's r was 0.9 times the measured one, GaAs's 1.4 times, and CuCl's had the wrong sign."}, "notes": ["r is in Voigt's notation, with x, y and z along a, b and c. Symmetry gives the entries that aren't listed, and all change sign in the inverted crystal.", "Each largest value is over all polarisations of the light and directions of the field. The field's sense, which isn't given, is the one that makes r positive, and its parts' signs follow that.", "A field E changes the refractive index n by −n³rE/2.", "The values leave out spin–orbit coupling.", "The remaining notes are on the crystal's structure and ground state.", "Without spin–orbit coupling, a narrow gap in r²SCAN+rVV10 of a compound of Sb, Te, Hg or Tl can be too wide as well as too narrow.", "With spin–orbit coupling a gap in r²SCAN+rVV10 is usually too narrow, so it needn't be nearer the real one than the gap without."], "values": {"largest_r_pm_per_V": 4.13, "largest_n3r_pm_per_V": 98.6, "largest_n3r_over_the_permittivity_along_the_field_pm_per_V": 5.09, "of_the_largest_r": {"light_polarised": "at θ = 90° from z, at any φ", "field": "along c", "electrons_part_pm_per_V": 0.85, "ions_part_pm_per_V": 3.28, "clamped_permittivity_along_the_field": 19.4, "vibrations_that_give_most": [{"frequency_cm-1": 106, "part_pm_per_V": 1.5, "kinetic_energy": "57% on Ba and 42% on Sb"}, {"frequency_cm-1": 302, "part_pm_per_V": 0.84, "kinetic_energy": "63% on O and 35% on Ca"}, {"frequency_cm-1": 76, "part_pm_per_V": 0.8, "kinetic_energy": "76% on Ba"}]}, "r_pm_per_V": {"r13": 4.13, "r33": -0.87, "r51": 0.79}, "electrons_parts_pm_per_V": {"r13": 0.85, "r33": -0.2, "r51": 1.05}, "ions_parts_pm_per_V": {"r13": 3.28, "r33": -0.67, "r51": -0.26}, "refractive_indices_for_light_polarised": {"across c": 2.879, "along c": 2.598}}, "structure": {"cell": {"a": 4.783, "c": 17.33}, "sites": [["Ba", "2a", 0, 0, 0], ["Ba", "2a", 0, 0, 0.3365], ["Ca", "4b", 0, 0.5, 0.1602], ["Sb", "2a", 0, 0, 0.7908], ["As", "2a", 0, 0, 0.5398], ["O", "2a", 0, 0, 0.1581]], "relaxed_in": "r²SCAN+rVV10", "starting_structure": "a calculated one from the Open Quantum Materials Database"}, "ground_state": {"method": "r²SCAN+rVV10", "program": "dft", "energy_above_hull_meV_per_atom": 8, "magnetic_order": "none"}, "notes_on_the_results": {"notes": ["The electrons' response keeps r²SCAN's own gap, which is about 0.8 eV on its k-mesh, though a mesh can miss the band edges. The cell is clamped, as above its acoustic resonances, so the part that a piezoelectric strain adds is left out.", "The product n³r is largest for about the same light and field as r.", "The ratio of n³r to the clamped permittivity along the field is largest for about the same light and field as r."]}, "run_times": {"this_property": ["r²SCAN DFPT Raman tensors and χ⁽²⁾ with their ground state (7 atoms, 5×5×5 k-mesh, 9×9×9 k-mesh for the density and further k-points of its own for the field's response): 2.9 min on 16 vCPUs (AMD EPYC).", "r²SCAN+rVV10 finite-difference Γ-point phonons with their ground state (7 atoms, 243 k-points): 62 s on 16 vCPUs (AMD EPYC).", "r²SCAN DFPT permittivity and Born charges with their ground state (7 atoms, 243 k-points, further k-points of its own for the field's response): 41 s on 16 vCPUs (AMD EPYC).", "Together these used 73 vCPU-minutes."]}}